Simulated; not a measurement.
{"formula": "CuGaO2", "space_group": "P6_3/mmc", "property": "band gap's change with temperature", "method": {"name": "the non-adiabatic theory of Allen, Heine and Cardona, with r²SCAN's electrons and harmonic phonons from displaced atoms in a supercell, and a learned potential's thermal expansion", "program": "VASP 6.6.1, with our DFT code for the Born charges, the electronic permittivity and the expansion's effect on the gap; UPET 0.3.1 for the learned potentials; phonopy 4.13.0 to test the phonons; and our own scripts for the force constants, the longest polar waves, Fröhlich's estimate and the expansion", "known_error": "In our tests on tetrahedral group IV, III–V and II–VI semiconductors, 12 slopes near 300 K were typically 12% off measurement, mostly too gentle, and 15 zero-point shifts 40% off (most against the values in Miglio et al., arXiv:2011.12765), mostly too large in size, but other crystals may err far more: in LiH the method missed nearly all of the gap's measured fall from 0 to 300 K."}, "notes": ["Each shift, and each change of the cell, is from the static crystal, whose atoms are at rest. A band edge's shift is positive upward in energy. The edges' wave vectors are the ground state's, and a real or warm crystal may order its valleys otherwise. Excitons, spin–orbit coupling and the phonons' anharmonicity are left out.", "The thermal expansion is by the quasi-harmonic approximation to first order, in the learned potential PET-OMAD, on a structure that the potential relaxed and DFT didn't. Its strains are put on the cell that is given, and DFT gives their effect on the gap.", "Such potentials' expansions are typically 10 to 20% off measurement, and sometimes far more, and they often err on which axis expands more.", "The phonons were calculated in one supercell, of 96 atoms and with one wave vector for its electrons, and interpolated to a mesh of 24×24×8, with a correction for longer polar waves.", "A broadening of the levels by 20 meV leaves the polar phonons' part of the slope unsure by about 20%, and usually too steep.", "The real gap of some compounds of Cu widens with warming. If this is such a crystal, even the slope's sign may be wrong. After our tests, and with our DFT code, this method gave PbTe +0.03 meV/K in all and −0.08 at a fixed lattice, against a measured +0.3 to +0.5 (quoted in arXiv:1809.02643).", "Fröhlich's binding, αħω, is what the field of the polar phonons alone would give a carrier at its band edge, and is only for comparison. Its mass is the square of the mean of √m over directions and over the edge's bands, a polar phonon's energy from the edge.", "The gap at 300 K is the ground state's gap plus the shift, so it has that gap's error.", "The remaining notes are on the crystal's structure and ground state.", "r²SCAN puts Cu's and Ag's filled d levels too high, so such a compound's gap is typically 0.8 to 1.5 eV too narrow, and can close."], "values": {"slope_at_300_K_meV_per_K": -0.39, "zero_point_shift_meV": -265, "shift_at_300_K_meV": -333, "change_from_0_to_300_K_meV": -68, "band_gap_at_300_K_in_r²SCAN_eV": 0.98, "by_vibrations_at_a_fixed_lattice": {"slope_at_300_K_meV_per_K": -0.3, "zero_point_shift_meV": -223, "shift_at_300_K_meV": -279}, "by_thermal_expansion": {"slope_at_300_K_meV_per_K": -0.09, "zero_point_shift_meV": -42, "shift_at_300_K_meV": -54}, "valence_edge_at_a_fixed_lattice": {"at": "H", "slope_at_300_K_meV_per_K": 0.01, "zero_point_shift_meV": 125, "shift_at_300_K_meV": 125}, "conduction_edge_at_a_fixed_lattice": {"at": "Γ", "slope_at_300_K_meV_per_K": -0.29, "zero_point_shift_meV": -98, "shift_at_300_K_meV": -154}, "frohlich_coupling": {"hole": 2.4, "electron": 0.75}, "frohlich_binding_meV": {"hole": 176, "electron": 54}, "frohlich_mass_m_e": {"hole": 5.2, "electron": 0.49}, "mean_electronic_permittivity": 5.5, "mean_static_permittivity": 9.5, "mean_polar_phonon_meV": 72, "mean_phonon_meV": 45, "rms_displacement_along_one_axis_pm": {"O": {"0 K": 4.9, "300 K": 6.9}, "Cu": {"0 K": 4.7, "300 K": 10.0}, "Ga": {"0 K": 3.5, "300 K": 6.3}}, "volume_change_in_a_learned_potential_percent": {"0 K": 0.79, "300 K": 1.15}, "axes_change_at_300_K_in_a_learned_potential_percent": {"a": 0.48, "c": 0.19}}, "measured": ["Measured on CuGaO2 (phase not stated): optical gap 3.6 eV (direct absorption edge, at F and L points).", "Measured on CuGaO2 (delafossite): optical gap 3.6 eV (direct absorption edge)."], "structure": {"cell": {"a": 2.966, "c": 11.432}, "sites": [["Cu", "2c", "1/3", "2/3", 0.25], ["Ga", "2a", 0, 0, 0], ["O", "4f", "1/3", "2/3", 0.0882]], "relaxed_in": "r²SCAN", "starting_structure": "a calculated one from the Alexandria database"}, "ground_state": {"method": "r²SCAN", "program": "our DFT code", "energy_above_hull_meV_per_atom": 0, "band_gap_eV": 1.31, "magnetic_order": "none"}, "notes_on_the_results": {"notes": ["A second learned potential, PET-MAD, gives its own expansion, likewise of a structure that it relaxed, which moves the gap by −41 meV at 0 K and −55 meV at 300 K, with a slope of −0.095 meV/K.", "Halving that mesh moves the shifts at 0 and 300 K by 7 and 4 meV, and the slope by 0.02 meV/K.", "In VASP's runs for the vibrations, the gap between the wave vectors of the ground state's edges is 1.33 eV before any shift."]}, "run_times": {"this_property": ["Our DFT code, r²SCAN single point, 8 runs (8 atoms): from 6 s (243 k-points) to 8 s (676 k-points) on 4 vCPUs (Intel Xeon), summing to 58 s.", "Our DFT code, r²SCAN DFPT permittivity and Born charges with their ground state (8 atoms, 243 k-points, further k-points of its own for the field's response): 27 s on 4 vCPUs (AMD EPYC).", "The learned potential PET-OMAD, relaxation, and quasi-harmonic phonons in supercells (8-atom unit cell): 2.4 min on 4 vCPUs (AMD EPYC).", "Our DFT code, r²SCAN single point with band energies, 7 runs (8 atoms, 128 k-points, bands at 48 k-points): 5 to 7 s each on 4 vCPUs (Intel Xeon), summing to 46 s.", "The learned potential PET-MAD, relaxation, and quasi-harmonic phonons in supercells (8-atom unit cell): 2.2 min on 4 vCPUs (AMD EPYC).", "Our DFT code, r²SCAN single point with band energies, 3 runs (8 atoms, 128 k-points): from 5 s (bands at 1 k-point) to 6 s (bands at 35 k-points) on 4 vCPUs (AMD EPYC), summing to 16 s."]}}